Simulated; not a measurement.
{"formula": "FeHf(SO4)3", "space_group": "Cc", "property": "magnetic ground state among collinear orders", "method": {"name": "r²SCAN+U (U = 2.5 eV on Fe)", "program": "dft", "known_error": "On oxides and halides with a U in our tests, it told rightly whether a magnet has a net moment or is an antiferromagnet in 158 of 184, missed measured ordered moments by 0.3 μB on average, and gave an order to 10 of 11 that really have none. Its competing phases and elements may have used any of our builds. Put on one zero, their energies agreed within 0.13 meV per atom in nine of ten, but about one magnetic run in fifty ended in another state."}, "notes": ["The moments are spins alone, and a site's is that within a sphere whose radius is about 0.4 of its atom's shortest bond.", "The values with spin–orbit coupling rest on a further run, with no atom moved and the spins started along c. All the others leave it out.", "In our tests on oxides, the gap in r²SCAN with a U missed measured ones by 0.5 eV on average, and was about as often too wide as too narrow.", "With a U, an order of the d orbitals can distort a crystal far more than it really does."], "caution": "Some of these results are doubtful; see the notes after them.", "values": {"magnetic_order": "antiferromagnetic", "kind_of_order_is_decided_in_this_method": true, "net_moment_μB_per_formula_unit": 0.0, "site_moments_μB": {"Fe": [3.51, -3.51]}, "with_spin_orbit": {"sizes_of_spin_moments_μB": {"Fe": 3.5}}, "without_it_on_the_same_k_points": {"sizes_of_spin_moments_μB": {"Fe": 3.51}}, "list_of_orders": [{"order": "the ground state's order (spins opposed in all of the Fe–Fe pairs at 6.25 Å and all at 6.30 Å)", "energy_meV_per_magnetic_atom": -3.9}, {"order": "spins opposed in none of the Fe–Fe pairs at 6.25 Å and all at 6.30 Å", "energy_meV_per_magnetic_atom": -2.7}, {"order": "spins opposed in all of the Fe–Fe pairs at 6.25 Å and half at 6.30 Å", "energy_meV_per_magnetic_atom": -2.6}, {"order": "spins opposed in half of the Fe–Fe pairs at 6.25 Å and none at 6.30 Å", "energy_meV_per_magnetic_atom": -2.3}, {"order": "parallel spins", "energy_meV_per_magnetic_atom": 0}]}, "structure": {"cell": {"a": 15.127, "b": 8.747, "c": 9.151, "beta": 124.34}, "sites": [["Fe", "4a", 0, 0.2479, 0], ["Hf", "4a", 0.2153, 0.2493, 0.6226], ["S", "4a", 0.1051, 0.034, 0.805], ["S", "4a", 0.2533, 0.3986, 0.3161], ["S", "4a", 0.461, 0.0982, 0.7974], ["O", "4a", 0.024, 0.0568, 0.1564], ["O", "4a", 0.0599, 0.142, 0.8639], ["O", "4a", 0.06, 0.3222, 0.4435], ["O", "4a", 0.1573, 0.3235, 0.1753], ["O", "4a", 0.1704, 0.1181, 0.7542], ["O", "4a", 0.1842, 0.0687, 0.4541], ["O", "4a", 0.2429, 0.4317, 0.7846], ["O", "4a", 0.2646, 0.3777, 0.4887], ["O", "4a", 0.3479, 0.3454, 0.3284], ["O", "4a", 0.3705, 0.1743, 0.7933], ["O", "4a", 0.4467, 0.1211, 0.6286], ["O", "4a", 0.4652, 0.0621, 0.3382]], "relaxed_in": "r²SCAN+U (U = 2.5 eV on Fe)", "starting_structure": "a guess, made by putting other elements into another crystal's structure, and relaxing or resizing it with learned potentials"}, "ground_state": {"method": "r²SCAN+U", "program": "dft", "energy_above_hull_meV_per_atom": 0}, "notes_on_the_results": {"notes": ["By their coarse meshes of k-points, the list's energies can be several meV off.", "The crystal's relaxation began in space group R3c with 34 atoms in the primitive cell, and didn't keep that symmetry.", "Spins are opposed in all of the Fe–Fe pairs at 6.25 Å and in all at 6.30 Å. The spins form alternating (001) layers, 3.8 Å apart. With its spins parallel, the net moment is 4.00 μB per formula unit, which counts the spin outside the spheres too.", "This is the lowest state found from ten collinear starts. The list's distances and energies, per Fe, are from rougher runs with fewer k-points, on the structure relaxed from parallel spins. With the full k-points, and relaxed only where that promised a gain, this state lies 3.9 meV per Fe below parallel spins. Relaxing this order promised next to no gain, so its structure is the one to which the parallel start relaxed. The list leaves out further states, from −2.0 up.", "The electrons with a U may settle in several states, and this is the lowest that a search found in this cell. The orbitals with a U have less symmetry than the starting structure, and the atoms were free to follow."]}}